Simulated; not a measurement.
{"formula": "RbFe2Br6", "space_group": "C2", "property": "altermagnetism and spin splitting", "method": {"name": "r²SCAN+U+rVV10 (U = 2.5 eV on Fe)", "program": "dft", "known_error": "Its classing of a given order agreed with a second analysis for all 137 antiferromagnets in our tests, so it is as sure as the calculated order and structure."}, "notes": ["The remaining notes are on the crystal's structure and ground state.", "In our tests on five chlorides and bromides, the gap in r²SCAN with a U was up to 1.5 eV too narrow.", "r²SCAN+U+rVV10 can choose the wrong magnetic order, or give one to a crystal that really has none.", "With a U, an order of the d orbitals can distort a crystal far more than it really does."], "structure": {"cell": {"a": 13.535, "b": 15.071, "c": 6.418, "beta": 98.19}, "sites": [["Rb", "2a", 0, 0, 0], ["Rb", "2b", 0, 0.2463, 0.5], ["Fe", "4c", 0.1904, 0.6998, 0.9676], ["Fe", "4c", 0.1925, 0.541, 0.4522], ["Br", "4c", 0.1013, 0.4221, 0.2836], ["Br", "4c", 0.1196, 0.8243, 0.7955], ["Br", "4c", 0.1289, 0.0418, 0.4993], ["Br", "4c", 0.1298, 0.5644, 0.8061], ["Br", "4c", 0.1344, 0.2041, 0.0058], ["Br", "4c", 0.1399, 0.6953, 0.3088]], "relaxed_in": "r²SCAN+U+rVV10 (U = 2.5 eV on Fe)", "starting_structure": "a calculated one from the Alexandria database"}, "values": {"is_altermagnet": false, "largest_spin_moment_within_a_sphere_μB": 3.86, "best_other_order_less_best_altermagnet_meV_per_magnetic_atom": -1.3}, "ground_state": {"method": "r²SCAN+U+rVV10", "program": "dft", "energy_above_hull_meV_per_atom": 92, "magnetic_order": "antiferromagnetic"}, "notes_on_the_results": {"notes": ["In the calculated order, spins are opposed in all of the Fe1–Fe2 pairs at 3.92 Å and in all at 4.09 Å. An element's sites are numbered as they come in the structure. The real crystal's pattern can be another.", "It isn't an altermagnet, since a translation takes one spin's atoms to the other's, which makes the two spins' bands the same at every k-point. Of the orders that were searched, the best altermagnet lies 1.3 meV per Fe higher. That compares the best order of each sort on the structure and k-points of the search's rougher runs, and so leaves out what each gains by relaxing.", "The remaining notes are on the crystal's structure and ground state.", "The crystal's relaxation began in space group C2/c with 18 atoms in the primitive cell, and didn't keep that symmetry."]}}